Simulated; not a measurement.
{"formula": "Ti2PdPt", "space_group": "Cmmm", "property": "Bader charges", "method": {"name": "r²SCAN, with Bader's analysis of the density", "program": "our DFT code", "known_error": "In our tests on over 100 crystals, our DFT code's and VASP's mean charges of an element differed by 0.01 e in the median, and by about 0.3 e at most, in perchlorates, where our DFT code's match a calculation with all the electrons."}, "notes": ["A Bader charge is not an oxidation state: in a salt it's usually smaller, and in an alloy it also counts how the atoms share the space.", "Our own script averages the atoms' charges, and gives any maximum of the density on a bond between two like atoms of a non-metal or metalloid to those atoms.", "Electrons between the atoms, as in an electride, count as an atom's unless the density has a maximum there.", "The values leave out spin–orbit coupling.", "The remaining notes are on the crystal's structure and ground state.", "r²SCAN can give a metal moments that are too large, or that the real one lacks, and can choose the wrong order."], "values": {"mean_charges_e": {"Ti": 1.34, "Pd": -1.11, "Pt": -1.58}, "mean_basin_volumes_Å3": {"Ti": 10.2, "Pd": 19.2, "Pt": 21.9}}, "structure": {"cell": {"a": 5.658, "b": 7.695, "c": 2.829}, "sites": [["Ti", "4e", 0.25, 0.25, 0], ["Pd", "2c", 0.5, 0, 0.5], ["Pt", "2d", 0, 0, 0.5]], "relaxed_in": "r²SCAN", "starting_structure": "a calculated one from the Alexandria database"}, "ground_state": {"method": "r²SCAN", "program": "our DFT code", "energy_above_hull_meV_per_atom": 24, "magnetic_order": "antiferromagnetic"}, "run_times": {"this_property": ["Our DFT code, r²SCAN single point with Bader charges (8 atoms, 1,728 k-points, spin-polarised): 67 s on 16 vCPUs (AMD EPYC)."]}}